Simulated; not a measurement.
{"formula": "Ti2MoAl", "space_group": "P4/mmm", "property": "electric field gradients and quadrupole couplings", "method": {"name": "r²SCAN", "program": "dft", "known_error": "In our tests on 74 crystals, 83 quadrupole couplings of various elements lay typically 10% from the measured ones, and within 25% four times in five, though small ones can be far off."}, "notes": ["The gradients are for atoms at rest. Vzz is the tensor's principal value of largest size. A coupling is the size of eQVzz/h, for the isotope's tabulated quadrupole moment Q (Stone, IAEA, INDC(NDS)-0833, 2021)."], "caution": "Some of these results are doubtful; see the notes after them.", "values": {"sites": {"Ti": {"Vzz_1e21_V_per_m2": 0.56, "asymmetry": 0.0, "isotope": "49Ti", "quadrupole_coupling_size_MHz": 3.32, "highest_NQR_line_MHz": 0.712}, "Mo": {"Vzz_1e21_V_per_m2": 6.0, "asymmetry": 0.0, "isotope": "95Mo", "quadrupole_coupling_size_MHz": 3.19, "highest_NQR_line_MHz": 0.958}, "Al": {"Vzz_1e21_V_per_m2": -1.59, "asymmetry": 0.0, "Vzz_axis": "along c (towards a neighbouring Mo)", "isotope": "27Al", "quadrupole_coupling_size_MHz": 5.65, "highest_NQR_line_MHz": 1.7}}}, "structure": {"cell": {"a": 3.247, "c": 6.087}, "sites": [["Ti", "2g", 0, 0, 0.2345], ["Mo", "1c", 0.5, 0.5, 0], ["Al", "1d", 0.5, 0.5, 0.5]], "relaxed_in": "r²SCAN", "starting_structure": "a calculated one from the Open Quantum Materials Database"}, "ground_state": {"method": "r²SCAN", "program": "dft", "energy_above_hull_meV_per_atom": 0, "magnetic_order": "none"}, "notes_on_the_results": {"notes": ["By Löwdin's projections, Al's p orbital along the axis of Vzz holds 0.95 electrons, and the two across it 0.85 each on average. These counts move charge from anions to cations, so they compare only between sites with like neighbours, and to about 0.03 electron. In our tests an imbalance of under 0.2 electron followed the gradient poorly.", "At Ti and Mo, a coarser mesh of k-points may change the gradient by up to a quarter, or by 0.04 × 10²¹ V/m² where it is small."]}, "run_times": {"this_property": ["r²SCAN single point with electric field gradients (4 atoms, 14,976 k-points): 11 s on 16 vCPUs (AMD EPYC).", "r²SCAN single point with electric field gradients (4 atoms, 5,832 k-points): 14 s on 4 vCPUs (AMD EPYC).", "r²SCAN single point (4 atoms, 3,200 k-points): 14 s on 4 vCPUs (AMD EPYC).", "Together these used 4.8 vCPU-minutes."]}}